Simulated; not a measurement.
{"formula": "CsScH2As2O8", "space_group": "P2_1/c", "property": "effective masses", "method": {"name": "r²SCAN without spin–orbit coupling or phonons, as the bare bands' conductivity masses, averaged over each edge's carriers at 300 K", "program": "The DFT code and BoltzTraP2 26.3.1", "known_error": "We have no test on bands as narrow as its holes', whose masses depend strongly on the functional, and whose real carriers often hop as small polarons, while in our tests the electrons' masses of 12 semiconductors were 8% off HSE06's."}, "notes": ["A carrier's mass is the harmonic mean over directions.", "The distance to the next band is the least at one k-point, among the states within 0.1 eV of the edge.", "A density-of-states mass gives the effective density of states at 300 K, and can lie under the conductivity mass where a band isn't parabolic.", "The remaining notes are on the crystal's structure and ground state.", "The gap in r²SCAN is typically 20 to 30% too narrow, by our tests."], "structure": {"cell": {"a": 5.559, "b": 9.405, "c": 15.026, "beta": 95.66}, "sites": [["Cs", "4e", 0.2338, 0.0048, 0.3925], ["Sc", "4e", 0.2459, 0.0351, 0.8466], ["H", "4e", 0.243, 0.7076, 0.5378], ["H", "4e", 0.3279, 0.1916, 0.6718], ["As", "4e", 0.2143, 0.1499, 0.0595], ["As", "4e", 0.2785, 0.7503, 0.1892], ["O", "4e", 0.0713, 0.6308, 0.7123], ["O", "4e", 0.0749, 0.6141, 0.4241], ["O", "4e", 0.229, 0.5914, 0.2327], ["O", "4e", 0.2418, 0.1794, 0.9518], ["O", "4e", 0.2579, 0.7072, 0.0753], ["O", "4e", 0.2809, 0.183, 0.6062], ["O", "4e", 0.4102, 0.0317, 0.1063], ["O", "4e", 0.4374, 0.1955, 0.7792]], "relaxed_in": "r²SCAN", "starting_structure": "a measured one from the Crystallography Open Database"}, "values": {"electron_mass_mₑ": 0.57, "electron_masses_by_direction_mₑ": {"at 4° from a": 0.48, "along b": 0.57, "at 4° from the normal to the ab plane": 0.69}, "electron_density_of_states_mass_mₑ": 0.56, "effective_density_of_conduction_states_at_300_K_per_cm3": 1e+19, "conduction_bottom_at": "Γ", "distance_to_the_next_conduction_band_eV": 0.28, "hole_mass_mₑ": 5.3, "hole_masses_by_direction_mₑ": {"at 2° from the normal to the bc plane": 2.4, "at 2° from c": 11, "along b": 16}, "hole_density_of_states_mass_mₑ": 4.6, "effective_density_of_valence_states_at_300_K_per_cm3": 2.5e+20, "valence_top_at": "Γ", "distance_to_the_next_valence_band_eV": 0.0}, "ground_state": {"method": "r²SCAN", "program": "dft", "energy_above_hull_meV_per_atom": 0, "magnetic_order": "none"}, "run_times": {"this_property": ["r²SCAN single point with band energies, 6 runs (56 atoms, 16 k-points): from 13 s (bands at 26 k-points) to 1.9 min (bands at 320 k-points) on 16 vCPUs (AMD EPYC), summing to 5.7 min.", "BoltzTraP2, band interpolation and Boltzmann transport (56 atoms, 13 bands, 263 irreducible k-points): 7 s on 4 vCPUs (Intel Xeon).", "Together these used 92 vCPU-minutes."]}}